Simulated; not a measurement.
{"formula": "ZrNbN2", "space_group": "Pbcm", "property": "band gap", "method": {"name": "HSE06, without phonons or spin–orbit coupling", "program": "dft", "known_error": "In our tests HSE06 closed several narrow gaps, of up to 0.3 eV, and an optical one of 0.75 eV. A zero can also be false where the real crystal has a lower symmetry."}, "notes": ["The calculation keeps the crystal's symmetry, so it could miss a gap that needs orbitals or charges to order, or atoms to pair."], "values": {"band_gap_eV": 0.0}, "structure": {"cell": {"a": 6.158, "b": 5.322, "c": 5.528}, "sites": [["Zr", "4d", 0.1286, 0.0823, 0.25], ["Nb", "4d", 0.3791, 0.586, 0.25], ["N", "4c", 0.382, 0.25, 0], ["N", "4c", 0.8672, 0.25, 0]], "relaxed_in": "r²SCAN", "starting_structure": "a calculated one from the Alexandria database"}, "ground_state": {"method": "r²SCAN", "program": "dft", "energy_above_hull_meV_per_atom": 65, "band_gap_eV": 0.0, "magnetic_order": "none"}, "run_times": {"this_property": ["HSE06 single point with band energies (16 atoms, 5×5×5 k-mesh, bands at 7 k-points): 36 s on 16 vCPUs (Intel Xeon).", "HSE06 single point (16 atoms, 5×5×5 k-mesh): 28 s on 16 vCPUs (Intel Xeon).", "Together these used 17 vCPU-minutes."]}}